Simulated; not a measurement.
{"formula": "Ca2AlNbO6", "space_group": "C2/m", "property": "band gap", "method": {"name": "HSE06, without phonons or spin–orbit coupling, but for the values that name the coupling", "program": "dft"}, "notes": ["HSE06's band edges were sought on its k-mesh, at points where the ground state's bands lie at or near their edges, and where its own levels pointed to a narrower gap. So a place that symmetry doesn't fix is usually taken from those bands, and is only rough.", "Coordinates of k are in the reciprocal axes of the conventional cell."], "structure": {"cell": {"a": 9.301, "b": 5.403, "c": 5.41, "beta": 125.28}, "sites": [["Ca", "4i", 0.2513, 0, 0.7619], ["Al", "2a", 0, 0, 0], ["Nb", "2d", 0, 0.5, 0.5], ["O", "4i", 0.2454, 0, 0.3243], ["O", "8j", 0.0422, 0.2452, 0.7977]], "relaxed_in": "r²SCAN", "starting_structure": "a calculated one from the Alexandria database"}, "values": {"band_gap_eV": 4.8, "gap_type": "indirect", "valence_top_at": "zone-boundary point k = (1, 0, 0)", "conduction_bottom_at": "Γ", "least_direct_gap_eV": 4.9, "least_direct_gap_at": "near k = (0.34, 0, −0.01)", "band_gap_with_spin_orbit_eV": 4.79}, "ground_state": {"method": "r²SCAN", "program": "dft", "energy_above_hull_meV_per_atom": 9, "band_gap_eV": 3.76, "magnetic_order": "none"}, "notes_on_the_results": {"notes": ["The gap with spin–orbit coupling is HSE06's, less the 0.01 eV that the coupling takes from the gap in r²SCAN on this structure.", "The remaining notes are on the crystal's structure and ground state.", "The crystal lies 9 meV per atom above another structure of this formula, one from Alexandria in space group P2_1/c."], "on_the_method": {"known_error": "In our tests on 35 oxides of early transition metals to which it gave over 4 eV, HSE06's gap was always wider than the measured one, mostly an edge of absorption, by 1.0 eV on average."}}, "run_times": {"this_property": ["HSE06 single point with band energies (10 atoms, 48 k-points, bands at 4 k-points): 11 s on 16 vCPUs (AMD EPYC).", "r²SCAN+SOC single point with band energies (10 atoms, 72 k-points, with a search for the band edges over many further k-points): 14 s on 16 vCPUs (AMD EPYC).", "Together these used 6.7 vCPU-minutes.", "Of these, the runs added for a study of the band edges with spin–orbit coupling (methods run: r²SCAN+SOC) used 3.7 vCPU-minutes.", "A calculation may also rest on runs that weren't added for it."]}}